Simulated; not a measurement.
{"step": "CH3CC* → CH2CC* + H*", "face": "δ-Ni₂Si(100)", "about": "Part of a network of reactions for the thermal atomic layer deposition of Ni2Si on itself. The slab was cut from the crystal at rev-vdW-DF2's lattice (a = 5.016, b = 3.715, c = 7.040 Å), and is 6.9 Å thick, with its lowest 44% of atoms held and Ni outermost. In rev-vdW-DF2 it had the lowest surface energy, by only 1 to 3%, of 57 endings of 9 low-index faces that aren't polar, each in its smallest cell, at chemical potentials midway between those of the film's equilibria with its two neighbouring solids. In rev-vdW-DF2's tests of this slab with Cl, CO and an adatom, a finer k-mesh than the energies' moved an energy of adsorption by up to 0.007 eV (0.5%), a wider cell (where the site was the same) by 0.009 eV (0.7%), and more held layers by 0.07 eV (5.0%), where the percentages are of those energies' mean size. The film is taken to be this form of the crystal, though it may grow in another, or be amorphous.", "method": "Plane-wave PAW DFT in our DFT code. rev-vdW-DF2 made the structures and vibrations, from starts that learned potentials proposed, and r²SCAN+rVV10, optB88-vdW and RPBE are single points on those structures. optB88-vdW is close kin to rev-vdW-DF2, so their agreement shows little, and RPBE has no dispersion, so it binds large fragments too weakly. A star marks what is adsorbed. Each fragment is alone in its cell on a clean face, where a film that grows is crowded and rough. Energies are electronic, with no zero-point energy unless they say so. The slab is Ni48Si24, with its lowest 32 atoms held, in a cell of 1.05 nm² by 22.5 Å, with a dipole correction. Its k-mesh is 2×2 shifted for structures and 3×3 for energies, which are extrapolated from a Gaussian smearing of 0.2 eV. Each energy had a search for lower electronic states. rev-vdW-DF2's also tested for a magnet, and the other methods have spin only where it found one. Wavenumbers are with the slab held still, so by the reduced mass the stretch of a bond to one of its atoms is too low, by up to about half where that atom is much the lighter. Reactants and products are each at their lowest found, and apart, from runs that aren't among those timed here. Atoms count as bonded within 1.22 times the sum of their covalent radii plus 0.1 Å, and hollows of different stacking aren't told apart.", "search": "The learned potential PET-MAD began 18 scans and 40 guesses with the bonds half made, and refined the lowest, which it also tried at 24 other places. Another learned potential climbed from 32 copies of the lowest tops. DFT tried 4 of the lowest paths, and a lower one may exist. Moves between sites and conformers are taken to be faster than the step. One calculator jumped between all these structures, which is the likely cause of any warning on its trajectory's energy.", "known_errors": ["Against 15 barriers of small molecules on Ru, Rh, Ir and NiAl, derived from measurements (three are those of functionals that match molecular beams, one of them RPBE), the mean absolute error was 0.41 eV (46% of the mean size) in rev-vdW-DF2, 0.50 (55%) in r²SCAN+rVV10, 0.35 (39%) in optB88-vdW and 0.16 (18%) in RPBE. On average rev-vdW-DF2 put the 7 from the gas 0.56 eV (77%) too low, the 5 splittings on the surface 0.29 eV (31%) too low and the 3 recombinations 0.28 eV (22%) too high. In rev-vdW-DF2, 29 differences between them of over 0.2 eV (0.87 on average) were 58% off, and 86% had the right sign. So rev-vdW-DF2 missed our pass mark (0.2 eV and 25%, with differences under 50% off and 85% right in sign). RPBE met it. Trends between faces are barely tested. No measured case had a halogen, a precursor or a large ligand, or was on Mo or a silicide.", "A random 162 steps were searched again on PET-MAD alone, about three times as hard and from another seed. In rev-vdW-DF2 its top was over 0.1 eV lower (about 14% of a typical barrier) in 24, and that much higher in 11. Only 10 of the lower ones were converged saddles that lead to the products, and those were at most 0.5 eV lower.", "As a test of the program alone, VASP made r²SCAN+rVV10 single points on the same structures for 1099 steps of smaller fragments without spin. Its barriers differed from our DFT code's by a mean 0.004 eV (0.6% of their mean size), and by at most 0.03."], "outcome": "The top is a saddle that was converged on DFT's forces, with a negative curvature along its mode. DFT relaxations from its two sides gave the structures before and after it. Those could stop at 0.05 eV/Å, so either may be a shelf and no true minimum.", "top_above_the_reactants_eV": {"rev-vdW-DF2": 0.87, "r²SCAN+rVV10": 0.82, "optB88-vdW": 1.0, "RPBE": 1.25, "range": "0.43 eV, 44% of their mean size (0.18 eV without RPBE)"}, "reaction_energy_eV": {"rev-vdW-DF2": 0.46, "r²SCAN+rVV10": 0.39, "optB88-vdW": 0.55, "RPBE": 0.76, "range": "0.37 eV, 69% of their mean size (0.16 eV without RPBE)", "signs": "agree"}, "rates": {"about": "By transition-state theory, at kT/h over the highest in free energy of the top and the two sides, with no tunnelling, diffusion or count of equivalent paths. Where two fragments meet, a constant is per site, and is to be multiplied by both coverages. The adsorbate's atoms vibrate harmonically on a rigid slab, with imaginary modes and those under 50 cm⁻¹ raised to that, which understates the entropy of what is loosely bound.", "°C": [200, 300, 400], "forward": {"rev-vdW-DF2_zero_point_change_to_the_top_eV": -0.11, "rev-vdW-DF2_prefactor_over_the_top_at_300_°C_per_s": "2.1e+11", "log10_rate_constant_per_s": {"rev-vdW-DF2": [3.2, 4.6, 5.6], "r²SCAN+rVV10": [3.8, 5.1, 6.0], "optB88-vdW": [1.9, 3.5, 4.6], "RPBE": [-0.8, 1.3, 2.8], "range": [4.6, 3.8, 3.2], "range_without_RPBE": [1.9, 1.6, 1.4]}}, "backward": {"rev-vdW-DF2_zero_point_change_to_the_top_eV": 0.02, "rev-vdW-DF2_prefactor_over_the_top_at_300_°C_per_s": "2.9e+12", "log10_rate_constant_per_s": {"rev-vdW-DF2": [7.9, 8.7, 9.3], "r²SCAN+rVV10": [7.8, 8.6, 9.2], "optB88-vdW": [7.5, 8.4, 9.0], "RPBE": [7.1, 8.0, 8.7], "range": [0.8, 0.7, 0.6], "range_without_RPBE": [0.4, 0.3, 0.3]}}}, "in_rev-vdW-DF2": {"apart": {"CH3CC*": "C to 2 Ni; C to 1 Ni", "CH2CC*": "C to 2 Ni and 1 Si; C to 2 Ni; C to 1 Ni", "H*": "H to 2 Ni"}, "along_the_path": {"before": {"eV_against_the_top_on_the_structures_mesh": -0.35, "parting_C3–H6_Å": 1.17, "bonded": "C to 2 Ni and 1 Si; C to 1 Ni and 1 Si; C to 1 Ni; H to 1 Ni"}, "top": {"eV_against_the_top_on_the_structures_mesh": 0.0, "parting_C3–H6_Å": 1.72, "bonded": "C to 2 Ni and 1 Si; C to 1 Ni and 1 Si; C to 1 Ni; H to 1 Ni"}, "after": {"eV_against_the_top_on_the_structures_mesh": -0.35, "parting_C3–H6_Å": 2.62, "bonded": "C to 2 Ni and 1 Si; C to 1 Ni and 1 Si; C to 1 Ni; H to 2 Ni"}}, "at_the_top": {"bonds_to_the_slab_Å": {"C1–Si(s)": [1.85], "C1–Ni(s)": [1.91, 2.07], "C2–Si(s)": [1.95], "C2–Ni(s)": [2.13], "C3–Ni(s)": [2.04], "H6–Ni(s)": [1.49]}, "own_bonds_Å": {"C1–C2": 1.42, "C2–C3": 1.44, "C3–H4": 1.09, "C3–H5": 1.09}, "bader_charge_e": -1.66, "bader_charges_e": {"C1": -1.0, "C2": -0.64, "C3": -0.09, "H4": 0.05, "H5": 0.06, "H6": -0.05}, "work_function_eV": {"clean": 4.95, "with_it": 4.71}, "d_band_centre_of_the_bonded_atoms_when_clean_eV": -1.52, "largest_move_of_a_slab_atom_Å": 0.35, "wavenumbers_cm-1": "698i 197 285 338 358 392 450 552 568 856 984 1039 1084 1280 1415 1915 3009 3090", "structure_Å": "C1 0.00 0.00 0.49; C2 0.90 -1.01 0.91; C3 1.92 -0.85 1.92; H4 2.37 -1.76 2.33; H5 1.77 -0.04 2.64; H6 3.36 -0.04 1.41; Ni(s) 0.81 -0.14 -1.41; Si(s) -1.50 0.09 -0.59; Ni(s) 0.24 1.83 0.02; Si(s) 1.06 -2.34 -0.52; Ni(s) 2.82 -0.53 0.11"}}, "run_times": ["a search for a fragment's poses with the learned potential PET-MAD (78 atoms): 491 s on 16 vCPUs (AMD EPYC).", "a search for a step's saddles with the learned potential PET-MAD (78 atoms): 777 s on 16 vCPUs (Intel Xeon).", "rev-vdW-DF2 search for a saddle and its ends in our DFT code, with the learned potential PET-MAD choosing the steps, 2 runs (78 atoms): 562 to 1,547 s each on 16 vCPUs (AMD EPYC, Intel Xeon).", "rev-vdW-DF2 relaxation of a slab in our DFT code (72 atoms): 23 s on 16 vCPUs (AMD EPYC).", "rev-vdW-DF2 single point on a slab in our DFT code, with a search for lower electronic states, 3 runs (72 to 78 atoms): 21 to 221 s each on 16 vCPUs (AMD EPYC).", "r²SCAN+rVV10 single point on a slab in our DFT code, with a search for lower electronic states, 2 runs (72 to 78 atoms): 89 to 392 s each on 16 vCPUs (AMD EPYC, Intel Xeon).", "optB88-vdW single point on a slab in our DFT code, with a search for lower electronic states, 2 runs (72 to 78 atoms): 32 to 143 s each on 16 vCPUs (AMD EPYC, Intel Xeon).", "RPBE single point on a slab in our DFT code, with a search for lower electronic states, 2 runs (72 to 78 atoms): 26 to 38 s each on 16 vCPUs (AMD EPYC).", "searches for saddles and their ends with a learned potential, and not DFT (78 atoms): 19 s on one shared H100.", "rev-vdW-DF2 force constants of an adsorbate by finite differences in our DFT code (78 atoms): 787 s on 16 vCPUs (Intel Xeon)."]}